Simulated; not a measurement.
{"formula": "RbTlUCl6", "space_group": "P-31c", "property": "magnetic ordering temperature, exchange couplings and magnons", "method": {"name": "r²SCAN+U (U = 1 eV on uranium) fit to collinear orders' energies, with a classical Monte Carlo", "program": "The DFT code and UppASD 6.0.2", "known_error": "Our tests had too few crystals with such spins to give its error."}, "notes": ["These values belong to the calculated collinear order, which may well not be the real one, and another order would have others.", "The couplings are from the energies of collinear orders, with the relaxed crystal held. 9 runs were made, in cells of up to 36 atoms. The k-meshes have 9 to 18 points.", "The remaining notes are on the crystal's structure and ground state.", "The ground state's moments on uranium are the spins alone, without the orbital moments that spin–orbit coupling brings. The real moments on uranium, and their order, may be quite different, or they may vanish.", "In our tests on UO₂, CeO₂ and CeF₃, the gap in r²SCAN+U was about 1 to 3 eV too narrow (against the measured gaps in Chen and Kaltsoyannis, J. Phys. Chem. C 126, 11426, 2022; Lukens et al., Chemical Science, 2023; and Itoh et al., Journal of Luminescence, 2009).", "With spin–orbit coupling a gap in r²SCAN+U is usually too narrow, so it needn't be nearer the real one than the gap without.", "r²SCAN+U can choose the wrong magnetic order, or give one to a crystal that really has none."], "caution": "Some of these results are doubtful; see the notes after them.", "values": {"curie_temperature_K": null}, "structure": {"cell": {"a": 7.814, "c": 12.682}, "sites": [["Rb", "2b", 0, 0, 0], ["Tl", "2c", "1/3", "2/3", 0.25], ["U", "2d", "2/3", "1/3", 0.25], ["Cl", "12i", 0.054, 0.3928, 0.6304]], "relaxed_in": "r²SCAN+U (U = 1 eV on uranium)", "starting_structure": "a calculated one from the Alexandria database"}, "ground_state": {"method": "r²SCAN+U", "program": "dft", "energy_above_hull_meV_per_atom": 19, "magnetic_order": "ferromagnetic", "kind_of_order_is_decided_in_this_method": false}, "notes_on_the_results": {"notes": ["The fit is too poor for any of the figures below to be given as a value. Such a misfit comes from couplings of more than two spins, from orbitals that are filled differently in different orders, or from longer couplings than could be fitted.", "They are fitted to E = −Σ J e·e over pairs of unit vectors, so a positive J favours parallel spins. There are 2 couplings, out to 7.8 Å, which take in those of longer bonds. Of the couplings, 1 is too small to tell from none, and taken as none. The fit misses the energies by 0.00 meV per spin, where those energies span 0.02 meV per spin. The spins are U 2.0 μB, by the orders' net moments. Spin–orbit coupling is left out, and the functional describes the f moments of U badly, so what follows may be far from the truth.", "No coupling reaches 0.01 meV, so its spins are as good as free, and there are no values.", "The remaining notes are on the crystal's structure and ground state.", "The magnetic order is undecided, since the lowest states are too close to rank with confidence. The spins lie 7.8 Å or more apart and hardly couple, so they would be paramagnetic at all but the lowest temperatures."]}, "run_times": {"this_property": ["r²SCAN+U single point, 2 runs (18 atoms, 18 k-points, spin-polarised): 48 to 72 s each on 4 vCPUs (Intel Xeon).", "r²SCAN+U single point, 7 runs (36 atoms, spin-polarised): from 23 s (9 k-points) to 63 s (12 k-points) on 16 vCPUs (Intel Xeon), summing to 5.2 min.", "Together these used 92 vCPU-minutes."]}}